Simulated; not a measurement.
{"formula": "LiCu3ZrS4", "space_group": "P-43m", "property": "refractive index and optical absorption", "method": {"name": "r²SCAN by independent particles, moved to HSE06's gap, without excitons, local fields, phonons or spin–orbit coupling", "program": "dft", "known_error": "In our tests on 54 crystals with direct gaps over 1.2 eV, it missed the refractive index measured below the gap by 3% on average, while Abbe numbers were about a quarter too high, and absorption near the edge was often only half the measured."}, "notes": ["The onsets share the error of HSE06's gap. In our tests on nine compounds of Cu with an early transition metal, HSE06 was usually too wide, by 0.3 eV on average, and in two such oxides of Ag it was within 0.25.", "The remaining notes are on the crystal's structure and ground state.", "r²SCAN puts Cu's and Ag's filled d levels too high, so such a compound's gap is typically 0.6 to 1.1 eV too narrow, and can close."], "caution": "Some of these results are doubtful; see the notes after them.", "structure": {"cell": {"a": 5.594}, "sites": [["Li", "1a", 0, 0, 0], ["Cu", "3c", 0, 0.5, 0.5], ["Zr", "1b", 0.5, 0.5, 0.5], ["S", "4e", 0.253, 0.253, 0.253]], "relaxed_in": "r²SCAN", "starting_structure": "a calculated one from the Open Quantum Materials Database"}, "values": {"refractive_index_at_long_wavelengths": 2.41, "electronic_permittivity": 5.82, "refractive_index_at_589_nm": 2.56, "abbe_number": 12, "onset_of_direct_absorption_at_1_per_μm_eV": 3.25, "onset_above_band_gap_eV": 0.17, "onset_of_direct_absorption_at_10_per_μm_eV": 3.75, "direct_absorption_at_589_nm_per_μm": 0, "efficiency_of_an_ideal_solar_cell_0.5_μm_thick_by_direct_absorption_percent": 2.4}, "ground_state": {"method": "r²SCAN", "program": "dft", "energy_above_hull_meV_per_atom": 66, "magnetic_order": "none"}, "notes_on_the_results": {"notes": ["Every transition is moved up by 1.02 eV, which makes the least direct gap 3.24 eV, as in HSE06. The band gap in HSE06 is 3.08 eV, and without phonons nothing is absorbed between the two.", "The transition across r²SCAN's least direct gap, at Γ, is allowed: its Kane energy 2|p|²/m is 3.13 eV, as a mean over polarisations. That is summed over the 3 transitions within about 0.03 eV of the lowest.", "Up to 10 eV, the mean ε₂, smoothed by 0.1 eV, has peaks of 10 at 4.8 eV and 9.3 at 7.3 eV.", "Sunlight (AM1.5G) offers 1.5 mA/cm² above the band gap of 3.08 eV, of which a film 500 nm thick on a mirror, with no reflection at its front, absorbs 0.9 by direct transitions. With only the radiative loss of a perfect absorber with that gap, a film's efficiency would be 2.4%.", "Spin–orbit coupling, which is left out, narrows the band gap by 0.06 eV, and may move the onsets by as much."]}, "run_times": {"this_property": ["HSE06 single point with band energies (9 atoms, 54 k-points, bands at 4 k-points): 19 s on 16 vCPUs (Intel Xeon).", "r²SCAN single point with independent-particle optics (9 atoms, 5×5×5 k-mesh, 88 bands, k·p interpolation between the k-points): 29 s on 4 vCPUs (Intel Xeon).", "r²SCAN single point with independent-particle optics (9 atoms, 5×5×5 k-mesh, 1 k-point for the optics, 20 empty bands): 14 s on 4 vCPUs (Intel Xeon).", "Together these used 7.9 vCPU-minutes."]}}